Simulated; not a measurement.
{"step": "SiHBr2* → SiBr2* + H*", "face": "HfSi(210)", "about": "Part of a network of reactions for the thermal atomic layer deposition of HfSi on itself. The slab was cut from the crystal at rev-vdW-DF2's lattice (a = 6.878, b = 3.778, c = 5.234 Å), and is 6.0 Å thick, with its lowest 42% of atoms held and Si outermost. In rev-vdW-DF2 it had the lowest surface energy of 39 endings of 9 low-index faces that aren't polar, each in its smallest cell, at chemical potentials midway between those of the film's equilibria with its two neighbouring solids. In rev-vdW-DF2's tests of this slab with Cl, CO and an adatom, a finer k-mesh than the energies' moved an energy of adsorption by up to 0.004 eV (0.2%), a wider cell (where the site was the same) by 0.009 eV (0.5%), and more held layers by 0.07 eV (4.1%), where the percentages are of those energies' mean size.", "method": "Plane-wave PAW DFT in our DFT code. rev-vdW-DF2 made the structures and vibrations, from starts that learned potentials proposed, and r²SCAN+rVV10, optB88-vdW and RPBE are single points on those structures. optB88-vdW is close kin to rev-vdW-DF2, so their agreement shows little, and RPBE has no dispersion, so it binds large fragments too weakly. A star marks what is adsorbed. Each fragment is alone in its cell on a clean face, where a film that grows is crowded and rough. Energies are electronic, with no zero-point energy unless they say so. The slab is Hf24Si24, with its lowest 20 atoms held, in a cell of 1.07 nm² by 22.5 Å, with a dipole correction. Its k-mesh is 2×2 shifted for structures and 3×3 for energies, which are extrapolated from a Gaussian smearing of 0.2 eV. Each energy had a search for lower electronic states. rev-vdW-DF2's also tested for a magnet, and the other methods have spin only where it found one. Wavenumbers are with the slab held still, so by the reduced mass the stretch of a bond to one of its atoms is too low, by up to about half where that atom is much the lighter. Reactants and products are each at their lowest found, and apart, from runs that aren't among those timed here. Atoms count as bonded within 1.22 times the sum of their covalent radii plus 0.1 Å, and hollows of different stacking aren't told apart.", "search": "The learned potential PET-MAD began 18 scans and 40 guesses with the bonds half made, and refined the lowest, which it also tried at 24 other places. Another learned potential climbed from 32 copies of the lowest tops. DFT tried 3 of the lowest paths, and a lower one may exist. Moves between sites and conformers are taken to be faster than the step. One calculator jumped between all these structures, which is the likely cause of any warning on its trajectory's energy.", "known_errors": ["Against 15 barriers of small molecules on Ru, Rh, Ir and NiAl, derived from measurements (three are those of functionals that match molecular beams, one of them RPBE), the mean absolute error was 0.41 eV (46% of the mean size) in rev-vdW-DF2, 0.50 (55%) in r²SCAN+rVV10, 0.35 (39%) in optB88-vdW and 0.16 (18%) in RPBE. On average rev-vdW-DF2 put the 7 from the gas 0.56 eV (77%) too low, the 5 splittings on the surface 0.29 eV (31%) too low and the 3 recombinations 0.28 eV (22%) too high. In rev-vdW-DF2, 29 differences between them of over 0.2 eV (0.87 on average) were 58% off, and 86% had the right sign. So rev-vdW-DF2 missed our pass mark (0.2 eV and 25%, with differences under 50% off and 85% right in sign). RPBE met it. Trends between faces are barely tested. No measured case had a halogen, a precursor or a large ligand, or was on Mo or a silicide.", "A random 162 steps were searched again on PET-MAD alone, about three times as hard and from another seed. In rev-vdW-DF2 its top was over 0.1 eV lower (about 14% of a typical barrier) in 24, and that much higher in 11. Only 10 of the lower ones were converged saddles that lead to the products, and those were at most 0.5 eV lower.", "As a test of the program alone, VASP made r²SCAN+rVV10 single points on the same structures for 1099 steps of smaller fragments without spin. Its barriers differed from our DFT code's by a mean 0.004 eV (0.6% of their mean size), and by at most 0.03."], "outcome": "The top is a saddle that was converged on DFT's forces, with a negative curvature along its mode. DFT relaxations from its two sides gave the structures before and after it. Those could stop at 0.05 eV/Å, so either may be a shelf and no true minimum.", "top_above_the_reactants_eV": {"rev-vdW-DF2": 0.84, "r²SCAN+rVV10": 0.86, "optB88-vdW": 0.97, "RPBE": 0.89, "range": "0.13 eV, 15% of their mean size (0.13 eV without RPBE)"}, "reaction_energy_eV": {"rev-vdW-DF2": 0.12, "r²SCAN+rVV10": 0.21, "optB88-vdW": 0.2, "RPBE": 0.25, "range": "0.13 eV, 67% of their mean size (0.09 eV without RPBE)", "signs": "agree"}, "rates": {"about": "By transition-state theory, at kT/h over the highest in free energy of the top and the two sides, with no tunnelling, diffusion or count of equivalent paths. Where two fragments meet, a constant is per site, and is to be multiplied by both coverages. The adsorbate's atoms vibrate harmonically on a rigid slab, with imaginary modes and those under 50 cm⁻¹ raised to that, which understates the entropy of what is loosely bound.", "°C": [200, 300, 400], "forward": {"rev-vdW-DF2_zero_point_change_to_the_top_eV": -0.09, "rev-vdW-DF2_prefactor_over_the_top_at_300_°C_per_s": "1.1e+13", "log10_rate_constant_per_s": {"rev-vdW-DF2": [5.0, 6.5, 7.5], "r²SCAN+rVV10": [4.7, 6.2, 7.3], "optB88-vdW": [3.6, 5.3, 6.5], "RPBE": [4.4, 6.0, 7.1], "range": [1.4, 1.2, 1.0], "range_without_RPBE": [1.4, 1.2, 1.0]}}, "backward": {"rev-vdW-DF2_zero_point_change_to_the_top_eV": -0.05, "rev-vdW-DF2_prefactor_over_the_top_at_300_°C_per_s": "9.3e+12", "log10_rate_constant_per_s": {"rev-vdW-DF2": [5.9, 7.1, 8.0], "r²SCAN+rVV10": [6.5, 7.7, 8.5], "optB88-vdW": [5.2, 6.6, 7.6], "RPBE": [6.6, 7.8, 8.6], "range": [1.4, 1.2, 1.0], "range_without_RPBE": [1.3, 1.1, 0.9]}}}, "in_rev-vdW-DF2": {"apart": {"SiHBr2*": "Br to 1 Hf (×2); Si to 1 Hf", "SiBr2*": "Br to 1 Hf (×2); Si to 2 Hf", "H*": "H to 2 Hf"}, "along_the_path": {"before": {"eV_against_the_top_on_the_structures_mesh": -0.36, "parting_Si2–H3_Å": 1.57, "bonded": "Br to 1 Hf (×2); Si to 3 Hf and 1 Si; H to 1 Hf"}, "top": {"eV_against_the_top_on_the_structures_mesh": 0.0, "parting_Si2–H3_Å": 2.05, "bonded": "Br to 1 Hf (×2); Si to 3 Hf and 1 Si; H to 1 Hf"}, "after": {"eV_against_the_top_on_the_structures_mesh": -0.57, "parting_Si2–H3_Å": 2.94, "bonded": "Br to 1 Hf (×2); Si to 3 Hf; H to 2 Hf"}}, "at_the_top": {"bonds_to_the_slab_Å": {"Br1–Hf(s)": [2.94], "Si2–Hf(s)": [2.46, 3.13, 3.15], "Si2–Si(s)": [2.63], "H3–Hf(s)": [1.99], "Br4–Hf(s)": [2.92]}, "own_bonds_Å": {"Br1–Si2": 2.37, "Si2–Br4": 2.37}, "bader_charge_e": -0.88, "bader_charges_e": {"Br1": -0.6, "Si2": 0.68, "H3": -0.36, "Br4": -0.6}, "work_function_eV": {"clean": 4.4, "with_it": 4.35}, "d_band_centre_of_the_bonded_atoms_when_clean_eV": 1.4, "largest_move_of_a_slab_atom_Å": 0.16, "wavenumbers_cm-1": "784i 34 54 60 93 97 135 142 279 401 429 1297", "structure_Å": "Br1 0.00 0.00 2.53; Si2 -0.18 1.99 1.27; H3 1.74 2.68 0.98; Br4 -1.87 3.12 2.49; Hf(s) 0.27 -0.67 -0.32; Si(s) -1.59 1.35 -0.86; Hf(s) 0.94 2.59 -0.84; Hf(s) -2.10 3.93 -0.31"}}, "run_times": ["a search for a fragment's poses with the learned potential PET-MAD (52 atoms): 236 s on 16 vCPUs (AMD EPYC).", "a search for a step's saddles with the learned potential PET-MAD (52 atoms): 605 s on 16 vCPUs (Intel Xeon).", "rev-vdW-DF2 search for a saddle and its ends in our DFT code, with the learned potential PET-MAD choosing the steps, 2 runs (52 atoms): 205 to 2,158 s each on 16 vCPUs (AMD EPYC, Intel Xeon).", "rev-vdW-DF2 relaxation of a slab in our DFT code (48 atoms): 69 s on 16 vCPUs (Intel Xeon).", "rev-vdW-DF2 single point on a slab in our DFT code, with a search for lower electronic states, 3 runs (48 to 52 atoms): 25 to 274 s each on 16 vCPUs (Intel Xeon).", "r²SCAN+rVV10 single point on a slab in our DFT code, with a search for lower electronic states, 2 runs (48 to 52 atoms): 90 to 180 s each on 16 vCPUs (AMD EPYC).", "optB88-vdW single point on a slab in our DFT code, with a search for lower electronic states, 2 runs (48 to 52 atoms): 29 to 50 s each on 16 vCPUs (AMD EPYC).", "RPBE single point on a slab in our DFT code, with a search for lower electronic states, 2 runs (48 to 52 atoms): 24 to 33 s each on 16 vCPUs (AMD EPYC).", "searches for saddles and their ends with a learned potential, and not DFT (52 atoms): 8 s on one shared H100.", "rev-vdW-DF2 force constants of an adsorbate by finite differences in our DFT code (52 atoms): 203 s on 16 vCPUs (AMD EPYC)."]}